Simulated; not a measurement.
{"formula": "YCdCr2O8", "space_group": "I-4m2", "property": "plasma frequency and Fermi velocity", "method": {"name": "r²SCAN+U (U = 1 eV on Cr)", "program": "The DFT code and BoltzTraP2 26.3.1", "known_error": "In our tests on 28 metals, its plasma frequencies missed the measured ones by 13% in the median and were mostly too high, most of all in the magnets Fe and FeSn, at 1.7 and 2.6 times the measured."}, "notes": ["BoltzTraP2 interpolated the bands from 349 irreducible k-points. The sums over the Fermi surface are at 300 K, without spin–orbit coupling. The plasma frequency is Drude's, unscreened. All electrons are taken to have one mean free path λ, which isn't calculated. Correlations that make electrons heavier are left out.", "These figures depend on the U, and this method can leave a real Mott insulator metallic.", "These are the figures of the magnetic order that is given, and can change much with that order.", "The remaining notes are on the crystal's structure and ground state.", "r²SCAN+U can choose the wrong magnetic order, or give one to a crystal that really has none."], "caution": "Some of these results are doubtful; see the notes after them.", "values": {"plasma_frequency_eV": 0.36, "rms_fermi_velocity_1e5_m_per_s": 1.05, "resistivity_times_mean_free_path_1e-16_ohm_m2": 442, "lowest_plasma_frequency_eV": 0.33, "highest_plasma_frequency_eV": 0.41, "resistivity_times_mean_free_path_along_best_axis_1e-16_ohm_m2": 335, "resistivity_times_mean_free_path_along_worst_axis_1e-16_ohm_m2": 526, "spin_polarisation_of_current_percent": 100}, "structure": {"cell": {"a": 7.112, "c": 6.234}, "sites": [["Y", "2a", 0, 0, 0], ["Cd", "2c", 0, 0.5, 0.25], ["Cr", "2b", 0, 0, 0.5], ["Cr", "2d", 0, 0.5, 0.75], ["O", "8i", 0.1803, 0, 0.6654], ["O", "8i", 0.3114, 0, 0.0855]], "relaxed_in": "r²SCAN+U (U = 1 eV on Cr)", "starting_structure": "a calculated one from the Alexandria database"}, "ground_state": {"method": "r²SCAN+U", "program": "dft", "energy_above_hull_meV_per_atom": 26, "magnetic_order": "ferromagnetic", "kind_of_order_is_decided_in_this_method": false}, "notes_on_the_results": {"notes": ["The plasma frequency is 0.33 eV in the ab plane and 0.41 along c, with a root mean square of 0.36.", "The resistivity times λ is 526 × 10⁻¹⁶ Ω m² in the ab plane and 335 along c, with a harmonic mean of 442.", "The mean plasma frequency is 0.36 eV for the majority spin and 0.00 eV for the minority spin, which add in squares. In these sums the two spins have 0.06 and 0.00 states per eV and atom. With one relaxation time, the current's spin polarisation is 100%, in favour of the majority spin.", "In this method it has few carriers, whose number rests on a slight overlap of the bands, so these figures are only rough.", "The remaining notes are on the crystal's structure and ground state.", "The magnetic order is undecided, since the lowest states are too close to rank with confidence.", "The gap depends on the order: in r²SCAN+U and on the same k-points, another state, with opposed spins and no net moment, has a gap of 0.26 eV.", "The Cr ions lie on a symmetry axis and, by a rough count from the net moment, may have their d level partly filled, and no run started from a Jahn–Teller distortion that alternates from ion to ion. So r²SCAN+U could have missed a gap that needs such a distortion, or an order of the orbitals or charges.", "The crystal comes out as a metal with its U, which suits insulators: a U favours moments, and an order of charges or orbitals that would open a gap can be missed."]}, "run_times": {"this_property": ["r²SCAN+U single point with band energies, 5 runs (12 atoms, 576 k-points, spin-polarised): from 41 s (bands at 59 k-points) to 72 s (bands at 320 k-points) on 16 vCPUs (Intel Xeon), summing to 4.7 min.", "BoltzTraP2, band interpolation and Boltzmann transport, 3 runs (12 atoms, 4 bands): from 3 s (59 irreducible k-points) to 3 s (349 irreducible k-points) on 4 vCPUs (Intel Xeon), summing to 9 s.", "Together these used 76 vCPU-minutes."]}}